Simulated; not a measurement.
{"material": "amorphous Bi₃₅Ti₂₄Al₁₀Te₃₁ oxide", "family": "optical oxide films and glasses", "design": {"base": "Bi", "second": "Ti", "second_percent": 24, "third": "Te", "third_percent": 31, "fourth": "Al", "fourth_percent": 10}, "nominal_atomic_percent": {"Al": 3.6, "Bi": 12.61, "O": 63.96, "Te": 11.17, "Ti": 8.65}, "method": "One cell of this glass, which learned potentials quenched from the melt and DFT then relaxed. One cell's values scatter about the glass's. Springs kept the hot anions from pairing. So fast a quench leaves more disorder than a real glass has, and the composition may really crystallise or unmix. VASP then calculated the cells in r²SCAN+rVV10 at one k-point, without spin. A cell counts as relaxed if no force is over 0.15 eV/Å. A learned potential proposes how the ions follow a strain or a field, and directions in which it slides are pinned. That can leave one cell's modulus a fifth too high. The moduli are Voigt's averages, an upper bound. Neighbours are counted within 1.32 times the cation's usual distance to its three nearest anions, and their means are over the cations. The mean bond length averages each kind of bond's median. The formation energy is from the elements' crystals and molecules, whose runs had their own cutoff and k-meshes, with no correction. The electrons' responses are plain r²SCAN's. ε∞ and the Born charges are from our DFT code, by perturbation theory on a 3×3×3 mesh, and the ions' part of κ from its r²SCAN+rVV10 forces at one k-point. For the charges and the ions' part, our DFT code first relaxed each cell's atoms and volume again, in r²SCAN+rVV10. ε∞, the other values and any relaxed structure shown are of the cells as VASP had relaxed them. The spectrum is VASP's, of independent electrons on a 2×2×2 mesh, with the empty bands raised by HSE06's shift. Tauc's line is fitted where α is 30,000 to 200,000 per cm, and no gap is given where it ends well below the cells' lowest transitions. The index is at 633 nm, from our DFT code's ε∞, with that spectrum's dispersion.", "check_against_measurements": {"summary": "Against measurements on dense films and bulk glasses of oxides and oxynitrides, this method's mean error, and its root-mean-square error in a change, were: density 1% low and 5% (45 cases); Young's modulus 18% low and 21% (29 cases); index 1% high and 3% (34 cases); dielectric constant κ 3% low and 37% (76 cases); Tauc gap 13% low and 23% (31 cases, and 1 with no value). Over amorphous materials of all sorts, they were 1% high and 2% for 50 bond lengths, and 1% high and 13% for 53 coordination numbers. No formation energy or thermal conductivity was compared. Those cases had ε∞, the Born charges and the forces from VASP, so the index and κ with our DFT code's haven't been compared with measurements.", "properties": {"density": {"bar": "met", "least_change_taken_as_resolved": "12%"}, "Young's modulus": {"bar": "missed, with an error in a change of 21% (23% among films), against a bar of 11% and 64% for predicting no change", "least_change_taken_as_resolved": "26%"}, "refractive index": {"bar": "missed, with an error in a change of 4.1% among films, against a bar of 3.5% and 19% for predicting no change", "least_change_taken_as_resolved": "7%"}, "dielectric constant κ": {"bar": "missed, with an error in a change of 37% (45% among films), against a bar of 15% and 90% for predicting no change", "least_change_taken_as_resolved": "57%"}, "Tauc gap": {"bar": "missed, with an error in a change of 23%, against a bar of 9% and 39% for predicting no change", "least_change_taken_as_resolved": "26%"}, "mean bond length": {"bar": "missed, with an error in a change of 2.7% among films, against a bar of 2% and 22% for predicting no change", "least_change_taken_as_resolved": "4%"}, "mean coordination number": {"bar": "missed, with an error in a change of 13% (15% among films), against a bar of 10% and 69% for predicting no change", "least_change_taken_as_resolved": "17%"}}}, "atoms_in_the_cell": {"Al": 4, "Bi": 12, "O": 62, "Te": 11, "Ti": 8}, "density_g_per_cm3": 5.988, "youngs_modulus_gpa": null, "mean_coordination": 4.8, "mean_bond_length_angstrom": 2.083, "formation_energy_ev_per_atom": -1.934, "static_dielectric_constant": 21.753, "refractive_index": 2.202, "tauc_gap_ev": 3.772, "bulk_modulus_gpa": null, "shear_modulus_gpa": null, "electronic_dielectric_constant": 4.579, "hse06_gap_between_levels_at_gamma_ev": 3.947, "failures": [], "structure_from_the_learned_potential": {"cubic_cell_side_angstrom": 11.44, "positions_angstrom": {"Al": [[11.305, 7.529, 2.925], [5.643, 0.199, 9.834], [5.995, 2.553, 0.975], [8.941, 10.978, 10.231]], "Bi": [[7.444, 11.261, 1.437], [0.395, 9.101, 10.915], [11.036, 11.026, 2.052], [4.279, 9.634, 3.974], [3.953, 8.981, 0.16], [3.32, 0.501, 1.328], [4.282, 3.206, 9.804], [3.456, 10.26, 8.12], [4.869, 1.868, 4.41], [9.632, 4.871, 4.862], [3.586, 6.474, 7.303], [10.117, 9.561, 5.339]], "O": [[6.048, 6.996, 0.898], [10.753, 7.147, 10.372], [3.431, 4.336, 6.426], [10.619, 5.935, 2.502], [5.384, 9.182, 5.948], [3.02, 0.394, 3.534], [8.068, 9.829, 4.739], [4.794, 10.305, 1.727], [9.268, 0.867, 2.822], [0.921, 1.368, 1.728], [6.076, 6.667, 7.838], [10.81, 2.759, 3.955], [2.443, 10.454, 5.801], [2.129, 5.477, 8.767], [9.819, 4.634, 11.199], [6.203, 3.95, 7.916], [7.221, 11.253, 10.533], [2.833, 2.248, 8.434], [6.975, 8.223, 10.004], [9.833, 0.371, 8.948], [5.519, 1.543, 8.57], [10.434, 7.456, 5.717], [0.656, 0.778, 10.715], [1.355, 7.366, 3.827], [2.076, 7.934, 10.385], [6.6, 2.08, 5.851], [7.846, 6.488, 3.366], [0.929, 5.311, 0.158], [0.123, 11.262, 4.142], [7.968, 9.254, 1.677], [9.414, 11.412, 0.43], [8.017, 5.413, 6.191], [2.21, 9.972, 0.902], [9.431, 9.329, 9.992], [0.33, 1.259, 6.189], [11.213, 2.9, 9.554], [8.494, 3.906, 8.843], [0.143, 5.172, 6.341], [4.08, 10.791, 10.336], [8.704, 6.468, 8.826], [3.289, 6.62, 1.992], [7.638, 9.025, 7.317], [0.952, 10.32, 8.82], [4.18, 8.34, 8.551], [5.204, 1.786, 2.305], [5.693, 10.419, 8.412], [1.75, 7.553, 6.724], [5.601, 11.283, 4.47], [7.725, 2.338, 1.069], [3.856, 6.922, 4.824], [2.56, 2.78, 11.279], [5.897, 8.116, 3.31], [2.744, 1.879, 5.684], [5.272, 1.634, 11.047], [9.558, 3.095, 6.295], [8.787, 6.964, 0.567], [5.284, 5.286, 3.092], [5.499, 4.137, 0.56], [0.153, 7.841, 1.233], [10.391, 8.932, 3.41], [3.822, 5.806, 10.996], [8.226, 3.488, 3.553]], "Te": [[2.649, 6.027, 3.668], [7.076, 2.277, 7.64], [0.722, 2.552, 0.161], [10.2, 4.521, 9.347], [10.123, 1.594, 5.286], [0.269, 0.669, 8.799], [6.122, 6.511, 4.312], [6.859, 10.397, 6.128], [9.25, 2.734, 2.199], [0.073, 6.833, 7.187], [2.059, 3.169, 6.942]], "Ti": [[1.76, 0.36, 4.959], [4.86, 5.711, 1.153], [10.723, 6.148, 0.641], [7.45, 5.458, 7.845], [7.54, 7.567, 1.831], [8.812, 7.662, 10.226], [2.135, 6.102, 10.473], [6.215, 8.49, 8.432]]}}, "structure_relaxed_by_dft": {"cubic_cell_side_angstrom": 11.437, "positions_angstrom": {"Al": [[11.262, 7.58, 2.937], [5.628, 0.177, 9.839], [5.988, 2.541, 0.968], [8.93, 10.955, 10.239]], "Bi": [[7.441, 11.228, 1.452], [0.369, 9.114, 10.877], [11.067, 11.0, 2.085], [4.271, 9.613, 3.977], [3.928, 8.943, 0.162], [3.343, 0.478, 1.315], [4.288, 3.215, 9.818], [3.404, 10.234, 8.135], [4.872, 1.867, 4.423], [9.604, 4.897, 4.783], [3.601, 6.489, 7.278], [10.093, 9.602, 5.375]], "O": [[6.034, 6.985, 0.894], [10.749, 7.149, 10.368], [3.538, 4.294, 6.488], [10.611, 5.966, 2.532], [5.369, 9.157, 5.96], [3.03, 0.39, 3.554], [8.037, 9.829, 4.768], [4.813, 10.266, 1.731], [9.266, 0.855, 2.824], [0.976, 1.389, 1.735], [6.04, 6.636, 7.852], [10.782, 2.788, 3.914], [2.454, 10.443, 5.815], [2.147, 5.466, 8.746], [9.827, 4.65, 11.162], [6.202, 3.929, 7.933], [7.209, 11.232, 10.551], [2.806, 2.248, 8.476], [6.957, 8.214, 10.019], [9.85, 0.365, 8.979], [5.522, 1.52, 8.565], [10.458, 7.485, 5.651], [0.711, 0.795, 10.707], [1.365, 7.465, 3.773], [2.069, 7.939, 10.369], [6.598, 2.1, 5.876], [7.815, 6.425, 3.386], [0.932, 5.349, 0.175], [0.134, 11.287, 4.181], [7.961, 9.197, 1.691], [9.425, 11.34, 0.444], [8.001, 5.434, 6.186], [2.187, 9.948, 0.934], [9.418, 9.312, 9.936], [0.369, 1.352, 6.166], [11.181, 2.878, 9.558], [8.497, 3.898, 8.838], [0.318, 5.248, 6.105], [4.055, 10.782, 10.343], [8.704, 6.453, 8.814], [3.275, 6.639, 1.98], [7.611, 9.0, 7.318], [0.96, 10.349, 8.812], [4.168, 8.303, 8.588], [5.2, 1.759, 2.291], [5.678, 10.388, 8.431], [1.748, 7.638, 6.759], [5.609, 11.267, 4.507], [7.713, 2.274, 1.08], [3.815, 6.933, 4.796], [2.591, 2.813, 11.316], [5.886, 8.071, 3.321], [2.81, 1.854, 5.747], [5.261, 1.618, 11.043], [9.619, 3.165, 6.288], [8.76, 6.929, 0.547], [5.256, 5.274, 3.074], [5.498, 4.127, 0.536], [0.067, 7.877, 1.232], [10.377, 9.015, 3.406], [3.818, 5.824, 10.983], [8.223, 3.492, 3.501]], "Te": [[2.593, 6.078, 3.64], [7.067, 2.264, 7.661], [0.761, 2.54, 0.185], [10.203, 4.504, 9.325], [10.148, 1.657, 5.298], [0.266, 0.703, 8.811], [6.093, 6.468, 4.309], [6.825, 10.38, 6.151], [9.251, 2.694, 2.178], [0.103, 6.806, 7.092], [2.12, 3.179, 6.959]], "Ti": [[1.787, 0.367, 4.979], [4.845, 5.702, 1.142], [10.708, 6.163, 0.643], [7.433, 5.447, 7.84], [7.532, 7.521, 1.838], [8.785, 7.646, 10.205], [2.123, 6.107, 10.451], [6.193, 8.474, 8.443]]}}, "notes_on_the_results": {"why_null": "Values of youngs_modulus_gpa, bulk_modulus_gpa and shear_modulus_gpa that aren't known to be sound are left out."}, "run_times": ["r²SCAN response to a field in our DFT code, 8 runs (97 to 100 atoms): 32 to 43 s each on one H100.", "r²SCAN+rVV10 relaxation in our DFT code, 4 runs (97 to 100 atoms): 219 to 537 s each on 8 vCPUs (Intel Xeon).", "r²SCAN+rVV10 force constants in our DFT code, along moves proposed by the learned potential PET-MAD-S 1.6, 4 runs (97 to 100 atoms): 151 to 431 s each on 8 vCPUs (AMD EPYC, Intel Xeon)."]}